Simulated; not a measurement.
{"formula": "Na2NpPuS4", "space_group": "P2/m", "property": "Bader charges", "method": {"name": "r²SCAN, with Bader's analysis of the density", "program": "our DFT code", "known_error": "In our tests on over 100 crystals, our DFT code's and VASP's mean charges of an element differed by 0.01 e in the median, and by about 0.3 e at most, in perchlorates, where our DFT code's match a calculation with all the electrons."}, "notes": ["A Bader charge is not an oxidation state: in a salt it's usually smaller, and in an alloy it also counts how the atoms share the space.", "Our own script averages the atoms' charges, and gives any maximum of the density on a bond between two like atoms of a non-metal or metalloid to those atoms.", "The values leave out spin–orbit coupling.", "The remaining notes are on the crystal's structure and ground state.", "A partly filled 5f shell has several states in r²SCAN, and a calculation can end in one that is up to 0.1 eV per atom above the lowest, with another gap and another ranking of the magnetic orders.", "The ground state's moments on neptunium and plutonium are the spins alone, without the orbital moments that spin–orbit coupling brings. The real moments on neptunium and plutonium, and their order, may be quite different, or they may vanish.", "r²SCAN puts the filled 5f levels of neptunium and plutonium too high and the empty ones too low, so the real gap may be much wider than r²SCAN's.", "The ground state's two gaps alone don't show whether spin–orbit coupling has inverted the bands.", "With spin–orbit coupling a gap in r²SCAN is usually too narrow, unless the bands are inverted, so it needn't be nearer the real one than the gap without.", "r²SCAN can choose the wrong magnetic order, or give one to a crystal that really has none."], "caution": "The crystal's structure or ground state is in some doubt; see the notes after the results.", "structure": {"cell": {"a": 7.068, "b": 4.11, "c": 7.007, "beta": 109.7}, "sites": [["Na", "1a", 0, 0, 0], ["Na", "1e", 0.5, 0.5, 0], ["Np", "1f", 0, 0.5, 0.5], ["Pu", "1g", 0.5, 0, 0.5], ["S", "2m", 0.2445, 0, 0.7322], ["S", "2n", 0.2564, 0.5, 0.2683]], "relaxed_in": "r²SCAN", "starting_structure": "a calculated one from the Alexandria database"}, "values": {"mean_charges_e": {"Na": 0.87, "Np": 1.88, "Pu": 1.8, "S": -1.35}, "mean_basin_volumes_Å3": {"Na": 9.6, "Np": 20.9, "Pu": 20.6, "S": 32.8}}, "ground_state": {"method": "r²SCAN", "program": "our DFT code", "energy_above_hull_meV_per_atom": 0, "magnetic_order": "ferromagnetic", "kind_of_order_is_decided_in_this_method": false}, "notes_on_the_results": {"notes": ["The remaining notes are on the crystal's structure and ground state.", "The magnetic order is undecided, since the lowest states are too close to rank with confidence."]}, "run_times": {"this_property": ["Our DFT code, r²SCAN single point with Bader charges (8 atoms, 288 k-points, spin-polarised): 4.2 min on 16 vCPUs (Intel Xeon)."]}}